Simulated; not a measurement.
{"formula": "Zr5Si4", "space_group": "P4_12_12", "property": "relaxed structure and formation energy", "method": {"name": "r²SCAN", "program": "dft", "known_error": "On alloys and other crystals with few anions or none in our tests, it missed measured formation enthalpies by 0.05 eV per atom and volumes by 1.5% on average."}, "notes": ["A learned potential took the relaxation's first steps, and DFT finished it. No distortion of lower symmetry was looked for, except any that an order of spins or orbitals brings, so the crystal may be unstable against one.", "The hull is built from a list of measured and predicted phases of these elements, in the same method. Most of those were relaxed by a learned potential and then loosely by DFT, which in a few left the potential's cell as it was.", "In our tests the cohesive energies of 22 transition metals missed by 0.4 eV per atom on average, and a compound carries its elements' errors in proportion.", "The states at the Fermi level are averaged over about 0.1 eV.", "A label such as Zr1 counts that element's sites, in the structure's order.", "The formation energy is relative to ω-Zr (lower in r²SCAN than its usual form) and diamond Si."], "values": {"formation_energy_eV_per_atom": -0.951, "energy_above_hull_meV_per_atom": 0, "cohesive_energy_eV_per_atom": 6.19, "band_gap_eV": 0.0, "states_at_fermi_level_per_eV_per_atom": 0.52, "unenhanced_sommerfeld_coefficient_mJ_per_K2_per_mol_of_atoms": 1.22, "density_g_per_cm3": 5.67, "volume_Å3_per_atom": 18.5, "magnetic_order": "none", "dimensions_of_bonding": 3, "is_polar": false, "nearest_neighbours_Å": {"Si–Si": 2.49, "Zr–Si": 2.64}, "neighbours": {"Zr1": "6 Si (2 at 2.76, 2 at 2.81 and 2 at 2.89 Å) and 8 Zr (2 at 3.07, 2 at 3.11 and 4 at 3.31 Å)", "Zr2": "7 Si at 2.77 to 3.16 Å and 11 Zr at 3.31 to 3.79 Å", "Zr3": "6 Si at 2.64 to 2.79 Å and 10 Zr at 3.07 to 3.79 Å", "Si1": "1 Si at 2.49 Å and 8 Zr at 2.69 to 3.05 Å", "Si2": "1 Si at 2.49 Å and 8 Zr at 2.64 to 3.16 Å"}, "lowest_mixture_of_other_formulas": [{"formula": "Zr3Si2", "space_group": "P4/mbm", "share_of_atoms": 0.556, "formation_energy_eV_per_atom": -0.928, "structure_is_from": "the Materials Project"}, {"formula": "ZrSi", "space_group": "Cmcm", "share_of_atoms": 0.444, "formation_energy_eV_per_atom": -0.98, "structure_is_from": "the Materials Project"}], "energy_above_that_mixture_meV_per_atom": 0}, "measured": ["Measured: density 5.682 g/cm³ (X-ray).", "Measured: formation enthalpy -0.941 eV/atom (298 K).", "Measured: formation enthalpy -195.3 kcal/mol, or -0.941 eV/atom (298 K)."], "structure": {"cell": {"a": 7.141, "c": 13.06}, "sites": [["Zr", "4a", 0.1758, 0.1758, 0], ["Zr", "8b", 0.001, 0.6487, 0.7141], ["Zr", "8b", 0.0012, 0.8549, 0.1233], ["Si", "8b", 0.0519, 0.3, 0.8117], ["Si", "8b", 0.1477, 0.795, 0.9278]], "relaxed_in": "r²SCAN", "before_relaxation": {"source": "a calculated one from the Materials Project", "space_group": "P4_12_12", "cell": {"a": 7.143, "c": 13.05}, "sites": [["Zr", "4a", 0.1755, 0.1755, 0], ["Zr", "8b", 0.0011, 0.649, 0.7144], ["Zr", "8b", 0.0014, 0.8546, 0.1234], ["Si", "8b", 0.0515, 0.3005, 0.8118], ["Si", "8b", 0.1472, 0.7945, 0.9277]]}}, "notes_on_the_results": {"notes": ["Learned potentials relaxed some other structures of this formula and put them higher, and DFT didn't calculate them. The nearest is in space group P6_3/mcm, and is estimated to lie about 85 meV per atom higher.", "The relaxed crystal is itself among the listed phases, one from the Materials Project, and the Materials Project or the COD lists a sample in its space group.", "No lower state came from starting with parallel or opposed spins."]}, "run_times": {"relaxation_and_ground_state": ["The learned potential PET-MAD, first guess at the structure, which DFT may not use (36 atoms): 10 s on 4 vCPUs (Intel Xeon).", "r²SCAN single point (36 atoms, 16 k-points, spin-polarised): 3.1 min on 4 vCPUs (Intel Xeon).", "r²SCAN single point, 15 runs: from 9 s (36 atoms, 75 k-points, light settings) to 3.8 min (36 atoms, 75 k-points, spin-polarised, light settings) on 16 vCPUs, summing to 20 min.", "r²SCAN relaxation (36 atoms, 64 k-points, 5 steps): 58 s on 16 vCPUs (AMD EPYC).", "r²SCAN single point with band energies (36 atoms, 64 k-points, bands at 79 k-points): 94 s on 16 vCPUs (AMD EPYC).", "Together these used 6.3 vCPU-hours."]}}